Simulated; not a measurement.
{"formula": "SrPdZnSb2", "space_group": "P4/nmm", "property": "optical response and colour of a metal", "method": {"name": "r²SCAN", "program": "dft", "known_error": "In our tests on 21 metals, its reflectance near 633 nm missed the measured one by 4 percentage points in the median, but by 19 to 28 in copper, TiN and AuAl₂, and in an earlier test by 38 in VN."}, "notes": ["The spectrum is that of independent particles, without local fields or spin–orbit coupling. The free electrons' damping isn't calculated, but taken as 0.1 eV. The transitions between bands are smeared by 0.1 eV, and their lifetimes, which would smooth peaks and dips, are left out.", "A reflectance is a flat surface's at normal incidence, and the colour is that of its mirror reflection in daylight. They and ε are means over polarisations. The film is free-standing and has that mean ε, and the sunlight is AM1.5G. The sphere is far smaller than the wavelength, and a value for a range is a mean over photon energy. The dip is the lowest clear local minimum from 390 to 750 nm, and its place is only rough.", "The lowest plasmon is taken as the first energy at which ε₁ rises through zero with an ε₂ under 2, or under 5 if that zero is sharp. The strongest peak of energy loss can lie far higher. Over 8 eV ε₁ often grazes zero, so the plasmon can be many eV wide, and another zero could have counted. Its energy hasn't been tested against measurement."], "structure": {"origin_choice": 2, "cell": {"a": 4.633, "c": 11.296}, "sites": [["Sr", "2c", 0.25, 0.25, 0.2577], ["Pd", "2c", 0.25, 0.25, 0.6298], ["Zn", "2a", 0.75, 0.25, 0], ["Sb", "2b", 0.75, 0.25, 0.5], ["Sb", "2c", 0.25, 0.25, 0.8664]], "relaxed_in": "r²SCAN", "starting_structure": "a calculated one from the Open Quantum Materials Database"}, "values": {"unscreened_plasma_energy_of_free_electrons_eV": 3.34, "least_unscreened_plasma_energy_over_polarisations_eV": 1.03, "polarisation_of_plasmon_and_onset": "across c", "lowest_plasmon_eV": 12.96, "interband_onset_eV": null, "reflectance_percent": {"450 nm": 48, "550 nm": 38, "633 nm": 41, "650 nm": 43}, "permittivity_at_633_nm": {"ε1": 6.2, "ε2": 11}, "dip_in_reflectance": {"wavelength_nm": 570, "reflectance_percent": 38}, "interband_ε2": {"0.5 eV": 32, "0.75 eV": 16, "1 eV": 11, "1.25 eV": 8.4, "1.5 eV": 10, "2 eV": 11, "3 eV": 17, "5 eV": 7.9}, "colour_CIELAB": {"L*": 69, "a*": 5, "b*": -9, "C*": 10}, "sunlight_absorbed_by_an_opaque_piece_percent": 50, "daylight_through_a_10_nm_film_percent": 35, "width_of_hyperbolic_range_eV": 0.64, "absorption_of_a_small_sphere_in_water_um2_per_um3": {"400 to 700 nm": 13, "700 to 1350 nm": 8.2}, "mean_interband_ε2_from_800_to_2500_nm": 14}, "ground_state": {"method": "r²SCAN", "program": "dft", "energy_above_hull_meV_per_atom": 43, "magnetic_order": "none"}, "notes_on_the_results": {"notes": ["The free electrons' plasma energy is 3.34 eV (4.0 across c and 1.0 along c). The plasmon is given for light polarised across c, where the crystal conducts best. That polarisation's ε₁ first rises through zero at 1.62 eV, but with an ε₂ of 11 that is too damped to count as a plasmon. The lowest zero that is sharp, or has little loss, is the plasmon at 12.96 eV.", "Up to 8 eV, the mean ε₂ of the transitions between bands has a local peak of 19 at 2.8 eV. For light polarised across c, the ε₂ of the transitions between bands is already over 1 at 0.3 eV, the lowest energy that is looked at, so no onset is given. A clear window, in which it stays under 1 just above the plasmon, is looked for only where the plasmon lies under 5 eV.", "At 633 nm, depending on the polarisation, it reflects 40% across c and 44% along c, a contrast of 4 points.", "Between 0.5 and 5 eV, a small sphere of it in water absorbs with its most prominent peak at 2.00 eV, where its cross-section for each volume is 14 μm² per μm³ and ε is 1.2 + 9.0i for the polarisation that absorbs most. By 5 eV that cross-section has risen further, to 65. The sphere's plasmon needs ε₁ near −3.5 and a small ε₂.", "From 0.59 eV to 1.23 eV the crystal is hyperbolic: ε₁ is negative for one polarisation and positive for another, and in both larger in size than ε₂. The loss matters least at 0.83 eV, where ε is −35 + 19i across c and 14 + 7.9i along c. Its lower end is set by the positive ε₁, and just beyond it ε is 13 + 13i along c. Its upper end is set by the negative ε₁, and just beyond it ε is −8.8 + 9.1i across c."]}, "run_times": {"this_property": ["r²SCAN single point with independent-particle optics (10 atoms, 256 k-points, 128-point k-mesh for the optics, 159 bands, k·p interpolation between the k-points): 1.9 min on 4 vCPUs (AMD EPYC)."]}}